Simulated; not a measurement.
{"formula": "Y2CuAs", "space_group": "Amm2", "property": "magnetic ground state among collinear orders", "method": {"name": "r²SCAN", "program": "dft", "known_error": "On metals with no moment on V to Ni or in an f shell in our tests, it told rightly whether a magnet has a net moment or is an antiferromagnet in 4 of 7, gave moments to 7 of 18 that have no magnetic order, and made weak magnets' moments several times too large. Its competing phases and elements may have used any of our builds. Put on one zero, their energies agreed within 0.13 meV per atom in nine of ten, but about one magnetic run in fifty ended in another state."}, "notes": ["The moments are spins alone, and a site's is that within a sphere whose radius is about 0.4 of its atom's shortest bond.", "A label such as Y1 counts that element's sites, in the structure's order.", "The polarisation is averaged over about 0.1 eV.", "r²SCAN can give a metal moments that are too large, or that the real one lacks, and can choose the wrong order."], "caution": "Some of these results are doubtful; see the notes after them.", "structure": {"cell": {"a": 4.051, "b": 4.029, "c": 10.791}, "sites": [["Y", "2a", 0, 0, 0], ["Y", "2b", 0.5, 0, 0.2863], ["Cu", "2a", 0, 0, 0.7197], ["As", "2b", 0.5, 0, 0.57]], "relaxed_in": "r²SCAN", "starting_structure": "a calculated one from the Alexandria database"}, "values": {"magnetic_order": "ferromagnetic", "kind_of_order_is_decided_in_this_method": false, "net_moment_μB_per_formula_unit": 0.91, "magnetisation_T": 0.12, "site_moments_μB": {"Y1": 0.17, "Y2": 0.16, "Cu": 0.04}, "spin_polarisation_at_fermi_level_percent": 6, "list_of_orders": [{"order": "parallel spins", "energy_meV_per_magnetic_atom": 0}, {"order": "spins opposed in all of the Y1–Y1 pairs at 5.76 Å (0.2 μB on only half of the Y)", "energy_meV_per_magnetic_atom": 4.0}, {"order": "no moments", "energy_meV_per_magnetic_atom": 32}]}, "ground_state": {"method": "r²SCAN", "program": "dft", "energy_above_hull_meV_per_atom": 94}, "notes_on_the_results": {"notes": ["By their coarse meshes of k-points, the list's energies can be several meV off.", "The magnetic order is undecided, since the lowest states are too close to rank with confidence. One of them has opposed spins and no net moment, and the values are for another.", "This is the lowest state found from 11 collinear starts. The list's distances and energies, per Y, are from rougher runs with fewer k-points, on the structure relaxed from parallel spins. With the two compared states relaxed and with the full k-points, the best other state lies 2.9 meV per Y higher."]}}